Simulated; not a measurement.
{"material": "amorphous Sc₀.₈Ga₀.₂O₁.₅ on InAlAs₂", "family": "amorphous insulators on silicon, germanium and other cubic channels", "design": {"channel": "InAlAs2", "host": "Sc", "guest": "Ga", "share": 0.2, "nitrogen": 0}, "what": "one periodic stack of amorphous Sc₀.₈Ga₀.₂O₁.₅ and InAlAs₂(001), with two interfaces", "formula": "Al24Ga12In24Sc48As40O102", "method": "A stack is periodic, with two abrupt interfaces on InAlAs₂(001), and has no native oxide, interlayer, hydrogen or fixed charge. Both of the channel's faces end in Al and In. The insulator has just enough extra anions to take the electrons of the faces' cut bonds. The channel is an unstrained, ordered cell of eight atoms, and not a random alloy. The insulator was melted and quenched between the faces by the learned potential PET-MAD, with every mass set to 25 u, under restraints that keep the channel whole, its back bonds free of anions, the anions apart and the film unpolarised. Then r²SCAN relaxed it for up to about eight steps at one k-point, with the channel's inner planes held, and lined up the two sides by the potentials at their atoms. The insulator's edges are medians over 6 cells of the glass alone, which PET-MAD quenched and r²SCAN relaxed. They are from PBE0 with 1/ε∞ of exact exchange, in one snapshot of PET-MAD's zero-point and 300 K vibrations. The channel's edges are HSE06's at r²SCAN's lattice, with the valence edge raised as spin–orbit coupling raises r²SCAN's. The code is our DFT code, but for the channel's lattice and spin–orbit shift and the glass's ε∞, which are VASP's.", "check_against_measurements": {"summary": "This method failed its check, against internal photoemission from one group on 12 channels and photoemission from seven groups on silicon. Between channels, a change in the insulator's conduction edge over the channel's valence edge was 0.68 eV off (root mean square), where 0.5 was allowed and predicting no change gives 0.70. A change of insulator was 0.69 eV off for electrons, against 0.64, and 0.87 for holes, against 0.92. Without silica, both were about twice as far off as predicting no change. Against internal photoemission, the conduction edges of insulators other than silica lay 0.5 eV too low on silicon, on average, and 0.5 eV too high on germanium. Barriers for holes were 0.7 eV too high on average, and Al₂O₃'s and HfO₂'s on silicon 0.9 to 2.3 eV too high. Nine of the alloy channels weren't compared, SiGe among them. The channel's gap, which the barrier for electrons subtracts, is unchecked, as are the density, the permittivity and the bonds.", "properties": {}}, "caveats": ["The potential feels no long-range field, and it sets where the ions near the interface end up, and so the interface's dipole. Melting eight pairs again in r²SCAN moved their mean barriers by up to 0.7 eV, and the standard errors leave that out.", "A stack has a gap if r²SCAN gives it over 0.3 eV at its one k-point. The others are averaged in, and the mean is unsound if they are the majority.", "By our own rule, a cell is partly crystallised if its cations' strongest Bragg peak is over half a perfect crystal's. Glassy ones have 0.15 to 0.4 of it, and some lie between.", "The hybrid's gaps of these glasses can miss those of real films by about 2 eV either way. Silica's is 9.9 eV against a measured 8.9 (Afanas'ev and Stesmans, 2000)."], "this_stack": {"electron_barrier_ev": 1.677, "hole_barrier_ev": 2.738, "r2scan_gap_at_one_k_point_ev": 1.567}, "mean_of_all_stacks": {"electron_barrier_ev": 1.588, "hole_barrier_ev": 2.828, "percent_with_a_gap": 100.0}, "partly_crystallised": false, "strongest_bragg_peak_of_the_cations": 0.158, "mean_atom_of_the_channel_faces": {"bonds_to_insulator_anions": 2.062, "bonds_to_insulator_cations": 0.188, "bonds_along_the_face": 0.0, "share_with_under_four_bonds": 0.0}, "largest_force_left_ev_angstrom": 0.066, "quench_ps": 13.8, "structure_from_learned_potential": {"lattice_angstrom": [[11.771, 0.0, 0.0], [0.0, 11.771, 0.0], [0.0, 0.0, 31.793]], "sites_fractional": [["Al", 0.9958, 0.974, 0.4628], ["In", 0.2638, 0.3043, 0.468], ["Al", 0.998, 0.5337, 0.4823], ["In", 0.2412, 0.7248, 0.4637], ["Al", 0.4931, 0.9805, 0.4576], ["In", 0.8141, 0.2818, 0.4683], ["Al", 0.5018, 0.4823, 0.4721], ["In", 0.7818, 0.7666, 0.4605], ["As", 0.1126, 0.3937, 0.4184], ["As", 0.3894, 0.142, 0.4219], ["As", 0.1202, 0.8639, 0.4158], ["As", 0.4006, 0.6191, 0.4221], ["As", 0.6335, 0.3722, 0.4247], ["As", 0.906, 0.1278, 0.4181], ["As", 0.6226, 0.8697, 0.4137], ["As", 0.8998, 0.6236, 0.419], ["Al", 0.0137, 0.2575, 0.3713], ["In", 0.2558, 0.0085, 0.3736], ["Al", 0.0028, 0.7494, 0.3693], ["In", 0.2554, 0.5022, 0.3716], ["Al", 0.5075, 0.2542, 0.3732], ["In", 0.7572, 0.0099, 0.3715], ["Al", 0.5021, 0.7477, 0.3705], ["In", 0.7525, 0.5025, 0.3729], ["As", 0.1142, 0.125, 0.324], ["As", 0.3858, 0.375, 0.324], ["As", 0.1142, 0.625, 0.324], ["As", 0.3858, 0.875, 0.324], ["As", 0.6142, 0.125, 0.324], ["As", 0.8858, 0.375, 0.324], ["As", 0.6142, 0.625, 0.324], ["As", 0.8858, 0.875, 0.324], ["Al", 0.0, 0.0, 0.2777], ["In", 0.25, 0.25, 0.2777], ["Al", 0.0, 0.5, 0.2777], ["In", 0.25, 0.75, 0.2777], ["Al", 0.5, 0.0, 0.2777], ["In", 0.75, 0.25, 0.2777], ["Al", 0.5, 0.5, 0.2777], ["In", 0.75, 0.75, 0.2777], ["As", 0.1142, 0.375, 0.2314], ["As", 0.3858, 0.125, 0.2314], ["As", 0.1142, 0.875, 0.2314], ["As", 0.3858, 0.625, 0.2314], ["As", 0.6142, 0.375, 0.2314], ["As", 0.8858, 0.125, 0.2314], ["As", 0.6142, 0.875, 0.2314], ["As", 0.8858, 0.625, 0.2314], ["Al", 0.0, 0.25, 0.1851], ["In", 0.25, 0.0, 0.1851], ["Al", 0.0, 0.75, 0.1851], ["In", 0.25, 0.5, 0.1851], ["Al", 0.5, 0.25, 0.1851], ["In", 0.75, 0.0, 0.1851], ["Al", 0.5, 0.75, 0.1851], ["In", 0.75, 0.5, 0.1851], ["As", 0.1142, 0.125, 0.1388], ["As", 0.3858, 0.375, 0.1388], ["As", 0.1142, 0.625, 0.1388], ["As", 0.3858, 0.875, 0.1388], ["As", 0.6142, 0.125, 0.1388], ["As", 0.8858, 0.375, 0.1388], ["As", 0.6142, 0.625, 0.1388], ["As", 0.8858, 0.875, 0.1388], ["Al", 0.9963, 0.0005, 0.0942], ["In", 0.2555, 0.2512, 0.091], ["Al", 0.0027, 0.4927, 0.0923], ["In", 0.2536, 0.7491, 0.0923], ["Al", 0.4981, 0.0041, 0.0914], ["In", 0.7429, 0.2576, 0.0908], ["Al", 0.4962, 0.5005, 0.0911], ["In", 0.7548, 0.7487, 0.0889], ["As", 0.1173, 0.3728, 0.0443], ["As", 0.3963, 0.1318, 0.0425], ["As", 0.1092, 0.8738, 0.0497], ["As", 0.3889, 0.6275, 0.043], ["As", 0.5967, 0.3708, 0.0402], ["As", 0.8868, 0.1294, 0.0486], ["As", 0.6204, 0.8921, 0.0425], ["As", 0.8903, 0.6096, 0.044], ["Al", 0.0165, 0.227, 0.9994], ["In", 0.2249, 0.0233, 0.0093], ["Al", 0.0127, 0.7422, 0.0007], ["In", 0.2233, 0.5285, 0.9987], ["Al", 0.5154, 0.2339, 0.9823], ["In", 0.7438, 0.0384, 0.9957], ["Al", 0.5349, 0.7382, 0.001], ["In", 0.7297, 0.5039, 0.9983], ["O", 0.8195, 0.8237, 0.6484], ["O", 0.1521, 0.4368, 0.7525], ["O", 0.6946, 0.7575, 0.5175], ["O", 0.672, 0.2713, 0.7344], ["O", 0.7215, 0.6945, 0.7104], ["O", 0.8343, 0.0604, 0.9377], ["Sc", 0.3433, 0.1905, 0.6791], ["O", 0.8719, 0.9231, 0.4913], ["O", 0.1899, 0.139, 0.7027], ["O", 0.762, 0.2914, 0.6234], ["O", 0.0217, 0.8615, 0.5701], ["Sc", 0.4858, 0.491, 0.8201], ["Ga", 0.6556, 0.3998, 0.645], ["O", 0.5517, 0.2929, 0.6657], ["O", 0.0096, 0.9896, 0.6552], ["Ga", 0.2801, 0.4789, 0.7189], ["Sc", 0.8941, 0.2296, 0.834], ["Ga", 0.8976, 0.5559, 0.5774], ["Sc", 0.5076, 0.3564, 0.7255], ["Sc", 0.7042, 0.924, 0.5298], ["Sc", 0.3324, 0.3964, 0.9112], ["O", 0.9447, 0.7888, 0.7979], ["Sc", 0.6333, 0.268, 0.8242], ["Sc", 0.7728, 0.3953, 0.7459], ["O", 0.9379, 0.6113, 0.5265], ["Sc", 0.9952, 0.83, 0.6318], ["O", 0.7401, 0.0376, 0.6639], ["Sc", 0.8, 0.2305, 0.9271], ["O", 0.0418, 0.1495, 0.5796], ["Sc", 0.8039, 0.7079, 0.9424], ["Ga", 0.3228, 0.7467, 0.5771], ["O", 0.9447, 0.9286, 0.8778], ["Sc", 0.6933, 0.9848, 0.7878], ["O", 0.998, 0.1733, 0.8838], ["O", 0.9906, 0.1096, 0.749], ["O", 0.0212, 0.4909, 0.6702], ["O", 0.6081, 0.4173, 0.8574], ["Ga", 0.3244, 0.6927, 0.7578], ["O", 0.8774, 0.357, 0.8844], ["O", 0.4739, 0.016, 0.9052], ["Sc", 0.0873, 0.6997, 0.5493], ["O", 0.203, 0.6837, 0.7165], ["O", 0.0572, 0.2741, 0.8115], ["O", 0.3604, 0.1357, 0.8478], ["O", 0.205, 0.2877, 0.8798], ["O", 0.9342, 0.5855, 0.7561], ["O", 0.8494, 0.2078, 0.5293], ["Sc", 0.9644, 0.9648, 0.7829], ["Sc", 0.4608, 0.9189, 0.7169], ["O", 0.9344, 0.3454, 0.733], ["O", 0.523, 0.5179, 0.6858], ["O", 0.9497, 0.4097, 0.5891], ["O", 0.0936, 0.0119, 0.503], ["Ga", 0.6604, 0.7634, 0.8462], ["Sc", 0.1711, 0.1472, 0.84], ["O", 0.6457, 0.5338, 0.7649], ["O", 0.6039, 0.2772, 0.5448], ["O", 0.2975, 0.9267, 0.7049], ["O", 0.2159, 0.7486, 0.7934], ["Sc", 0.4662, 0.9934, 0.8409], ["O", 0.5689, 0.1137, 0.8083], ["O", 0.5888, 0.0743, 0.5825], ["O", 0.9878, 0.7175, 0.6886], ["O", 0.8318, 0.9491, 0.7388], ["O", 0.1634, 0.7964, 0.64], ["O", 0.1827, 0.033, 0.8897], ["O", 0.7781, 0.4648, 0.6782], ["O", 0.9306, 0.6346, 0.9102], ["O", 0.6372, 0.8548, 0.586], ["Ga", 0.7446, 0.9345, 0.618], ["O", 0.4074, 0.2518, 0.9444], ["Sc", 0.5113, 0.1381, 0.5331], ["Sc", 0.046, 0.3406, 0.9048], ["O", 0.3043, 0.9752, 0.9554], ["Sc", 0.0527, 0.7265, 0.7525], ["Sc", 0.7904, 0.6684, 0.776], ["O", 0.3712, 0.5409, 0.7632], ["O", 0.0977, 0.1187, 0.9757], ["O", 0.478, 0.7496, 0.9506], ["O", 0.975, 0.2122, 0.6676], ["O", 0.9935, 0.6548, 0.6083], ["O", 0.1056, 0.7476, 0.8755], ["Sc", 0.931, 0.7605, 0.8622], ["Sc", 0.4228, 0.5261, 0.6283], ["O", 0.2143, 0.6352, 0.5882], ["O", 0.4372, 0.5006, 0.9388], ["O", 0.1853, 0.4582, 0.9386], ["O", 0.3589, 0.8599, 0.8613], ["Ga", 0.0141, 0.4783, 0.7275], ["O", 0.6337, 0.9287, 0.8477], ["O", 0.0837, 0.4803, 0.8648], ["O", 0.5603, 0.8573, 0.6681], ["Ga", 0.1809, 0.8352, 0.6936], ["O", 0.9451, 0.297, 0.9592], ["Sc", 0.0304, 0.0362, 0.917], ["Sc", 0.2703, 0.9666, 0.5275], ["Sc", 0.9751, 0.0128, 0.5499], ["O", 0.6111, 0.9905, 0.7331], ["O", 0.8366, 0.051, 0.8172], ["O", 0.7397, 0.1798, 0.8717], ["Sc", 0.5528, 0.602, 0.9221], ["O", 0.2349, 0.7891, 0.5273], ["Ga", 0.5206, 0.41, 0.5531], ["Sc", 0.3365, 0.1132, 0.9119], ["O", 0.6564, 0.6664, 0.9829], ["O", 0.7937, 0.6337, 0.8375], ["O", 0.2796, 0.5316, 0.6642], ["O", 0.1255, 0.6104, 0.4918], ["O", 0.1291, 0.9934, 0.8089], ["Ga", 0.5742, 0.6274, 0.7229], ["O", 0.4564, 0.6691, 0.5913], ["O", 0.7207, 0.5278, 0.9286], ["O", 0.3571, 0.9007, 0.5835], ["Sc", 0.7324, 0.189, 0.5761], ["Sc", 0.7116, 0.8704, 0.7006], ["Sc", 0.4979, 0.9459, 0.6165], ["Sc", 0.7678, 0.4811, 0.8671], ["Sc", 0.3974, 0.8742, 0.9221], ["Sc", 0.0879, 0.2441, 0.746], ["O", 0.0875, 0.8924, 0.7366], ["Sc", 0.7831, 0.9947, 0.8785], ["O", 0.4131, 0.379, 0.4962], ["O", 0.7688, 0.6144, 0.6022], ["O", 0.5879, 0.4829, 0.6021], ["O", 0.486, 0.3309, 0.7927], ["O", 0.4607, 0.1785, 0.7303], ["O", 0.3828, 0.9951, 0.7786], ["O", 0.3888, 0.3965, 0.5858], ["O", 0.5549, 0.6531, 0.8607], ["Sc", 0.1852, 0.4059, 0.8261], ["Sc", 0.6261, 0.6588, 0.5673], ["O", 0.1159, 0.6613, 0.9743], ["Sc", 0.9095, 0.3606, 0.6506], ["O", 0.4658, 0.7437, 0.7384], ["O", 0.2494, 0.2103, 0.6258], ["Sc", 0.1008, 0.1318, 0.6399], ["O", 0.5938, 0.0245, 0.4965], ["O", 0.7625, 0.8027, 0.8926], ["Sc", 0.9039, 0.064, 0.6951], ["Sc", 0.8412, 0.6435, 0.6644], ["O", 0.6547, 0.1909, 0.9687], ["Sc", 0.1357, 0.6199, 0.6477], ["O", 0.8085, 0.013, 0.5737], ["O", 0.1663, 0.3098, 0.5267], ["O", 0.3759, 0.929, 0.4842], ["O", 0.3451, 0.13, 0.542], ["Sc", 0.0955, 0.6078, 0.9103], ["Sc", 0.2, 0.8573, 0.842], ["Ga", 0.4116, 0.1694, 0.7867], ["O", 0.244, 0.1906, 0.781], ["O", 0.6915, 0.8017, 0.7888], ["O", 0.5662, 0.5346, 0.5193], ["O", 0.3402, 0.4598, 0.8509], ["Sc", 0.6015, 0.1396, 0.6927], ["O", 0.4629, 0.0597, 0.6632], ["O", 0.3439, 0.3433, 0.7073], ["Sc", 0.2215, 0.0208, 0.7525], ["Sc", 0.2812, 0.2712, 0.5699], ["Sc", 0.9992, 0.2978, 0.5435], ["O", 0.9409, 0.3963, 0.4935], ["O", 0.7837, 0.3447, 0.808], ["O", 0.9052, 0.8085, 0.9734]]}, "structure_after_r2scan": {"lattice_angstrom": [[11.771, 0.0, 0.0], [0.0, 11.771, 0.0], [0.0, 0.0, 31.793]], "sites_fractional": [["Al", 0.0021, 0.9746, 0.4605], ["In", 0.2491, 0.2973, 0.4672], ["Al", 0.983, 0.5348, 0.4813], ["In", 0.2331, 0.7218, 0.4639], ["Al", 0.477, 0.9809, 0.4539], ["In", 0.8054, 0.2801, 0.4668], ["Al", 0.4899, 0.4714, 0.4728], ["In", 0.7762, 0.7792, 0.4649], ["As", 0.104, 0.3932, 0.4175], ["As", 0.377, 0.1424, 0.4196], ["As", 0.1201, 0.8604, 0.4141], ["As", 0.3945, 0.6153, 0.4232], ["As", 0.6263, 0.3684, 0.4244], ["As", 0.9028, 0.1276, 0.4177], ["As", 0.6161, 0.8688, 0.4142], ["As", 0.8857, 0.6306, 0.4201], ["Al", 0.0102, 0.2555, 0.3708], ["In", 0.2521, 0.0047, 0.3723], ["Al", 0.9978, 0.7467, 0.3696], ["In", 0.2522, 0.4997, 0.372], ["Al", 0.5035, 0.2515, 0.3727], ["In", 0.7534, 0.0062, 0.3722], ["Al", 0.4995, 0.7443, 0.3712], ["In", 0.7487, 0.5013, 0.3736], ["As", 0.1142, 0.125, 0.324], ["As", 0.3858, 0.375, 0.324], ["As", 0.1142, 0.625, 0.324], ["As", 0.3858, 0.875, 0.324], ["As", 0.6142, 0.125, 0.324], ["As", 0.8858, 0.375, 0.324], ["As", 0.6142, 0.625, 0.324], ["As", 0.8858, 0.875, 0.324], ["Al", 0.0, 0.0, 0.2777], ["In", 0.25, 0.25, 0.2777], ["Al", 0.0, 0.5, 0.2777], ["In", 0.25, 0.75, 0.2777], ["Al", 0.5, 0.0, 0.2777], ["In", 0.75, 0.25, 0.2777], ["Al", 0.5, 0.5, 0.2777], ["In", 0.75, 0.75, 0.2777], ["As", 0.1142, 0.375, 0.2314], ["As", 0.3858, 0.125, 0.2314], ["As", 0.1142, 0.875, 0.2314], ["As", 0.3858, 0.625, 0.2314], ["As", 0.6142, 0.375, 0.2314], ["As", 0.8858, 0.125, 0.2314], ["As", 0.6142, 0.875, 0.2314], ["As", 0.8858, 0.625, 0.2314], ["Al", 0.0, 0.25, 0.1851], ["In", 0.25, 0.0, 0.1851], ["Al", 0.0, 0.75, 0.1851], ["In", 0.25, 0.5, 0.1851], ["Al", 0.5, 0.25, 0.1851], ["In", 0.75, 0.0, 0.1851], ["Al", 0.5, 0.75, 0.1851], ["In", 0.75, 0.5, 0.1851], ["As", 0.1142, 0.125, 0.1388], ["As", 0.3858, 0.375, 0.1388], ["As", 0.1142, 0.625, 0.1388], ["As", 0.3858, 0.875, 0.1388], ["As", 0.6142, 0.125, 0.1388], ["As", 0.8858, 0.375, 0.1388], ["As", 0.6142, 0.625, 0.1388], ["As", 0.8858, 0.875, 0.1388], ["Al", 0.9948, 0.0011, 0.0938], ["In", 0.2524, 0.2537, 0.0911], ["Al", 0.0004, 0.4943, 0.092], ["In", 0.2511, 0.7509, 0.0925], ["Al", 0.4954, 0.0058, 0.0913], ["In", 0.7414, 0.2584, 0.0911], ["Al", 0.4935, 0.5012, 0.0907], ["In", 0.751, 0.7519, 0.0897], ["As", 0.1122, 0.3719, 0.0434], ["As", 0.3902, 0.132, 0.0419], ["As", 0.1041, 0.8722, 0.0488], ["As", 0.3813, 0.6262, 0.0426], ["As", 0.5915, 0.3679, 0.04], ["As", 0.8826, 0.1289, 0.0481], ["As", 0.6152, 0.8915, 0.0423], ["As", 0.8853, 0.6135, 0.044], ["Al", 0.0093, 0.2267, 0.9985], ["In", 0.2169, 0.0246, 0.0088], ["Al", 0.0063, 0.7426, 0.9995], ["In", 0.2155, 0.528, 0.9971], ["Al", 0.5053, 0.2303, 0.9816], ["In", 0.7373, 0.038, 0.9961], ["Al", 0.5249, 0.7387, 0.0017], ["In", 0.7222, 0.5075, 0.0003], ["O", 0.8061, 0.8224, 0.6485], ["O", 0.1359, 0.4377, 0.7528], ["O", 0.6731, 0.7687, 0.5193], ["O", 0.658, 0.2774, 0.7254], ["O", 0.7035, 0.697, 0.7098], ["O", 0.8254, 0.0571, 0.9373], ["Sc", 0.3293, 0.198, 0.6762], ["O", 0.883, 0.9189, 0.4885], ["O", 0.1767, 0.1412, 0.701], ["O", 0.7419, 0.2838, 0.6251], ["O", 0.0084, 0.8593, 0.5712], ["Sc", 0.4739, 0.4882, 0.8214], ["Ga", 0.6395, 0.3948, 0.6466], ["O", 0.5218, 0.2984, 0.6635], ["O", 0.9919, 0.9898, 0.6546], ["Ga", 0.2632, 0.4832, 0.7191], ["Sc", 0.8801, 0.2254, 0.8332], ["Ga", 0.8787, 0.5568, 0.5766], ["Sc", 0.4889, 0.3568, 0.7255], ["Sc", 0.6561, 0.9351, 0.5345], ["Sc", 0.318, 0.3928, 0.911], ["O", 0.9297, 0.7883, 0.7964], ["Sc", 0.6184, 0.2645, 0.8296], ["Sc", 0.7571, 0.3935, 0.7459], ["O", 0.9207, 0.6107, 0.5256], ["Sc", 0.9836, 0.8286, 0.6334], ["O", 0.7214, 0.0344, 0.6614], ["Sc", 0.7895, 0.2274, 0.9272], ["O", 0.0181, 0.1442, 0.5779], ["Sc", 0.7931, 0.7075, 0.943], ["Ga", 0.3042, 0.7448, 0.5775], ["O", 0.9329, 0.9268, 0.8764], ["Sc", 0.6797, 0.9861, 0.7876], ["O", 0.9836, 0.17, 0.8832], ["O", 0.9815, 0.1059, 0.7468], ["O", 0.0109, 0.483, 0.6699], ["O", 0.5994, 0.4191, 0.8588], ["Ga", 0.3096, 0.6884, 0.7623], ["O", 0.8624, 0.3546, 0.8828], ["O", 0.4611, 0.0163, 0.9048], ["Sc", 0.0699, 0.6999, 0.5483], ["O", 0.1932, 0.6783, 0.7187], ["O", 0.0436, 0.2709, 0.8106], ["O", 0.346, 0.1334, 0.8471], ["O", 0.1907, 0.2831, 0.8797], ["O", 0.9176, 0.5829, 0.7558], ["O", 0.8303, 0.2098, 0.5284], ["Sc", 0.9503, 0.9638, 0.7815], ["Sc", 0.4458, 0.9114, 0.7232], ["O", 0.9189, 0.3426, 0.7322], ["O", 0.5052, 0.5195, 0.6881], ["O", 0.9278, 0.4091, 0.5883], ["O", 0.0924, 0.0109, 0.5031], ["Ga", 0.6479, 0.7628, 0.8462], ["Sc", 0.1575, 0.1443, 0.8391], ["O", 0.6362, 0.5344, 0.7652], ["O", 0.5926, 0.2803, 0.5466], ["O", 0.2889, 0.9286, 0.7031], ["O", 0.1994, 0.7498, 0.795], ["Sc", 0.4526, 0.9919, 0.8413], ["O", 0.554, 0.1132, 0.8079], ["O", 0.5718, 0.065, 0.573], ["O", 0.9726, 0.7108, 0.6882], ["O", 0.8161, 0.9516, 0.7375], ["O", 0.1508, 0.7907, 0.6413], ["O", 0.1675, 0.0267, 0.8876], ["O", 0.7636, 0.4679, 0.6763], ["O", 0.9127, 0.6277, 0.9077], ["O", 0.6138, 0.8519, 0.5903], ["Ga", 0.7337, 0.9296, 0.6167], ["O", 0.3974, 0.2488, 0.9431], ["Sc", 0.4934, 0.1533, 0.5261], ["Sc", 0.0331, 0.3375, 0.9041], ["O", 0.29, 0.9744, 0.9539], ["Sc", 0.0382, 0.7239, 0.7519], ["Sc", 0.7755, 0.6692, 0.7752], ["O", 0.3556, 0.5372, 0.7652], ["O", 0.0898, 0.1189, 0.9737], ["O", 0.4675, 0.7496, 0.9512], ["O", 0.9585, 0.2112, 0.6658], ["O", 0.9753, 0.6525, 0.6081], ["O", 0.0894, 0.745, 0.8753], ["Sc", 0.9174, 0.7591, 0.8614], ["Sc", 0.4094, 0.5243, 0.6294], ["O", 0.1939, 0.634, 0.5872], ["O", 0.4208, 0.5014, 0.9376], ["O", 0.1707, 0.4557, 0.9376], ["O", 0.344, 0.8605, 0.8619], ["Ga", 0.9975, 0.4761, 0.7272], ["O", 0.6202, 0.9283, 0.8477], ["O", 0.0702, 0.4773, 0.8637], ["O", 0.5363, 0.8617, 0.6709], ["Ga", 0.1782, 0.8278, 0.6944], ["O", 0.9352, 0.2946, 0.9582], ["Sc", 0.0167, 0.0334, 0.9171], ["Sc", 0.2599, 0.965, 0.5256], ["Sc", 0.9584, 0.0034, 0.5466], ["O", 0.5959, 0.9942, 0.7329], ["O", 0.8247, 0.0493, 0.8166], ["O", 0.7264, 0.1743, 0.8725], ["Sc", 0.5394, 0.6024, 0.9231], ["O", 0.221, 0.7873, 0.527], ["Ga", 0.5126, 0.4123, 0.5565], ["Sc", 0.3212, 0.1112, 0.9116], ["O", 0.6463, 0.6673, 0.9834], ["O", 0.7777, 0.6355, 0.8367], ["O", 0.2644, 0.5312, 0.6635], ["O", 0.11, 0.6118, 0.4909], ["O", 0.1145, 0.9927, 0.807], ["Ga", 0.5602, 0.6271, 0.7246], ["O", 0.4377, 0.6667, 0.5916], ["O", 0.708, 0.5295, 0.9297], ["O", 0.3415, 0.8988, 0.583], ["Sc", 0.7161, 0.1855, 0.5754], ["Sc", 0.693, 0.8741, 0.6998], ["Sc", 0.477, 0.9479, 0.6177], ["Sc", 0.7586, 0.4879, 0.8709], ["Sc", 0.3871, 0.8737, 0.9222], ["Sc", 0.076, 0.2433, 0.7448], ["O", 0.0776, 0.8872, 0.7347], ["Sc", 0.7712, 0.9919, 0.8786], ["O", 0.4047, 0.36, 0.4941], ["O", 0.7514, 0.6206, 0.6006], ["O", 0.5751, 0.4844, 0.6046], ["O", 0.4783, 0.3301, 0.7929], ["O", 0.4443, 0.1785, 0.7292], ["O", 0.3681, 0.9928, 0.7783], ["O", 0.3746, 0.3996, 0.5847], ["O", 0.5421, 0.6533, 0.8614], ["Sc", 0.1716, 0.4029, 0.8252], ["Sc", 0.6083, 0.6649, 0.5678], ["O", 0.1072, 0.6599, 0.9726], ["Sc", 0.8922, 0.3596, 0.6499], ["O", 0.4511, 0.7405, 0.7427], ["O", 0.2301, 0.2134, 0.6233], ["Sc", 0.0834, 0.1308, 0.6376], ["O", 0.574, 0.0355, 0.4914], ["O", 0.7503, 0.8021, 0.8926], ["Sc", 0.8874, 0.0669, 0.6938], ["Sc", 0.8223, 0.6442, 0.6633], ["O", 0.6448, 0.1873, 0.9676], ["Sc", 0.1179, 0.6136, 0.6463], ["O", 0.7895, 0.0057, 0.5705], ["O", 0.1505, 0.3067, 0.5258], ["O", 0.3633, 0.9229, 0.4811], ["O", 0.3312, 0.1303, 0.5391], ["Sc", 0.0797, 0.6046, 0.9097], ["Sc", 0.183, 0.8612, 0.8438], ["Ga", 0.3993, 0.1673, 0.786], ["O", 0.2306, 0.1888, 0.7801], ["O", 0.6772, 0.8034, 0.7884], ["O", 0.549, 0.5308, 0.5196], ["O", 0.3277, 0.4528, 0.8506], ["Sc", 0.5829, 0.1418, 0.6905], ["O", 0.4496, 0.077, 0.6566], ["O", 0.325, 0.3462, 0.7082], ["Sc", 0.2058, 0.0216, 0.7504], ["Sc", 0.2689, 0.2722, 0.5679], ["Sc", 0.9823, 0.2954, 0.5432], ["O", 0.9294, 0.3958, 0.4922], ["O", 0.7627, 0.3254, 0.8046], ["O", 0.9019, 0.8078, 0.9701]]}, "definitions": "The barrier for holes is the channel's valence edge less the insulator's, and that for electrons is the insulator's conduction edge less the channel's. By our own rule, the glass's valence edge passes over one filled level for every 20 anions, which in oxides usually puts it 0.2 to 0.7 eV under the highest, and with nitrogen can put it further. Its conduction edge passes over up to as many empty levels that are spread over fewer than ten atoms.", "run_times": ["r²SCAN and HSE06 on the channel's crystal in our DFT code (8 atoms): 322 s on 16 vCPUs (Intel Xeon).", "melt, quench and vibrations of the glass with PET-MAD, 6 runs (110 atoms): 1,062 to 2,281 s each on 4 vCPUs (AMD EPYC, Intel Xeon).", "r²SCAN relaxation of the glass in our DFT code, 6 runs (110 atoms): 134 to 514 s each on 16 vCPUs (AMD EPYC, Intel Xeon).", "levels of the glass in our DFT code, once with HSE06 and twice with dielectric-dependent PBE0, 6 runs (110 atoms): 284 to 524 s each on 16 vCPUs (AMD EPYC, Intel Xeon).", "melt and quench of the insulator on the channel with PET-MAD, 10 runs (250 atoms): 617 to 1,292 s each on 16 vCPUs (AMD EPYC, Intel Xeon).", "r²SCAN relaxation of the stack in our DFT code, 10 runs (250 atoms): 325 to 581 s each on 16 vCPUs (AMD EPYC, Intel Xeon)."]}